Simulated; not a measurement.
{"formula": "RbTl2BiBr6", "space_group": "R3", "property": "spin–orbit splittings at the band edges", "method": {"name": "r²SCAN with spin–orbit coupling", "program": "dft", "known_error": "In our tests on 11 semiconductors with no atom heavier than tellurium, r²SCAN's split-off energies were typically 5% under the measured ones (in Carrier and Wei, arXiv:cond-mat/0403409), while its gaps are usually too narrow, and its spin splittings have had only one test against measurement (Sakano et al., arXiv:1205.3005)."}, "notes": ["The bands, and so the gap, were made self-consistent with spin–orbit coupling, with no atom moved.", "Coordinates of k are in the reciprocal axes of the conventional cell.", "The remaining notes are on the crystal's structure and ground state.", "Without spin–orbit coupling, the gap in r²SCAN+rVV10 of a compound of Pb, Bi or Po can be far wider than the real one, as it is in PbTe and Bi₂Te₃.", "With spin–orbit coupling a gap in r²SCAN+rVV10 is usually too narrow, so it needn't be nearer the real one than the gap without."], "caution": "The crystal's structure or ground state is in some doubt; see the notes after the results.", "values": {"r²SCAN_gap_without_the_coupling_eV": 3.49, "r²SCAN_gap_with_the_coupling_eV": 2.55, "valence_top_at": "near k = (0, 0, 0.25)", "conduction_bottom_at": "near k = (0.29, −0.13, 0.29)", "valence_spin_splitting_meV": 54, "valence_spin_splitting_coefficient_α_eV_Å": 0.33, "conduction_spin_splitting_meV": 150}, "structure": {"cell": {"a": 8.315, "c": 19.325}, "sites": [["Rb", "3a", 0, 0, 0], ["Tl", "3a", 0, 0, 0.2182], ["Tl", "3a", 0, 0, 0.7398], ["Bi", "3a", 0, 0, 0.5195], ["Br", "9b", -0.0051, 0.7302, 0.613], ["Br", "9b", 0.0653, 0.3501, 0.1086]], "relaxed_in": "r²SCAN+rVV10", "starting_structure": "a calculated one from the Alexandria database"}, "ground_state": {"method": "r²SCAN+rVV10", "program": "dft", "energy_above_hull_meV_per_atom": 61, "magnetic_order": "none"}, "notes_on_the_results": {"notes": ["Without the coupling, the conduction edge at the zone-boundary point k = (0, 0, 1.5) has three levels within 561 meV. With it, the second pair of levels there lies 1.26 eV higher than the first, and the third 1.56 eV higher. The closest fit to one threefold level has a split-off energy of 1.32 eV. That doesn't count as a value, since levels so far apart may be unrelated, and fit by chance.", "Without the coupling, the valence edge isn't a threefold level that lies clear of the other bands, so it gets no split-off energy.", "Spins at the valence edge: the band's two branches lie 54 meV apart. The edge lies 0.081 Å⁻¹ from Γ, where time reversal makes them meet, and 17 meV higher than the band there. Near Γ they part by 2αk, with a linear coefficient α of 0.33 eV Å along [0 0 1] and 0.20 across it. The spins point towards the point or away from it, in a radial pattern, one way where k lies along [0 0 1] and the other way where it lies across that. Their component along any one axis makes up at most 84% of their squared length, with each direction of k weighted by its splitting squared. But the spin–orbit field that splits the branches keeps less to one axis than the spins do, since they follow it more fully along some axes than along others. The field's share, which is the largest α² over the sum of α² along α's three principal axes, is 57%, and counts as the overall share. Rashba's pattern makes up 2% of the spins' squared length, with the same weights.", "Spins at the conduction edge: the band's two branches lie 153 meV apart. The edge is a valley away from the k-points at which time reversal makes them meet, so it has no linear coefficient. Of such points the band comes nearest to the edge at Γ, 59 meV higher, near which its branches part by 2αk, with α of 0.45 eV Å across [0 0 1] and 0.27 along it.", "The remaining notes are on the crystal's structure and ground state.", "The crystal's relaxation moved far from the starting structure."]}, "run_times": {"this_property": ["r²SCAN single point, 2 runs (10 atoms): 12 s (3×3×3 k-mesh) and 36 s (5×5×5 k-mesh) on 4 vCPUs (Intel Xeon).", "r²SCAN single point with band energies, 2 runs (10 atoms, 3×3×3 k-mesh): 18 s (bands at 14 k-points) and 37 s (bands at 43 k-points) on 4 vCPUs (Intel Xeon).", "r²SCAN+SOC single point with band energies (10 atoms, 3×3×3 k-mesh, with a search for the band edges over many further k-points): 40 s on 16 vCPUs (Intel Xeon).", "Together these used 18 vCPU-minutes."]}}